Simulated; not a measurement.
{"formula": "CuCl", "space_group": "F-43m", "property": "the electronic and static permittivities, Born charges and optical vibrations at Γ", "method": {"name": "the dielectric response, starting from the crystal as relaxed in r²SCAN+D4", "program": "our DFT code", "run_in": "r²SCAN+D4", "as_run": ["Our DFT code calculated the response to a field by perturbation theory in r²SCAN, and the vibrations at Γ from displacements in r²SCAN+D4, for the relaxed crystal."], "by_quantity": ["birefringence: r²SCAN, of the electrons alone, at long wavelengths; in size", "electronic permittivity: r²SCAN", "refractive index: r²SCAN, of the electrons alone, at long wavelengths"], "in_general": "Perturbation theory gives the electronic permittivity and, except in most magnets, the Born charges. Where it can't take the ground state's functional, another stands in. Harmonic vibrations give the ions' part. Against measurements, r²SCAN's electronic permittivity was typically 5% off (HSE06's 2%), at worst 31% high or 66% low, and the top frequency 3%. Across 120 crystals, r²SCAN's static permittivity was typically 4% off below 20, and 21% above. Our DFT code gives the electrons' response and force constants. A repeat uses VASP. Our own scripts take slopes where runs give only forces or Berry phases, impose symmetry and sum rules, find the modes, and apply Gonze and Lee's formulas.", "caveats": ["In our tests r²SCAN's ε∞ was 7% above measurement in GaAs, but 29% in Cu₂O, whose band edge has d states."]}, "notes": ["Our DFT code calculated the response to a field by perturbation theory in r²SCAN, and the vibrations at Γ from displacements in r²SCAN+D4, for the relaxed crystal."], "caution": "Some of these results are doubtful; see the notes after them.", "values": {"electronic_permittivity": "4.52 (in r²SCAN)", "static_permittivity": 6.7, "refractive_index": "2.126 (in r²SCAN)", "birefringence": "0 (in r²SCAN)", "lowest_optical_vibration_at_Γ_in_cm⁻¹": 164, "highest_vibration_at_Γ_without_the_longitudinal_shift_in_cm⁻¹": 164, "highest_vibration_at_Γ_with_the_longitudinal_shift_in_cm⁻¹": 200}, "structure": {"cell": {"a": 5.331}, "sites": [["Cu", "4a", 0, 0, 0], ["Cl", "4c", 0.25, 0.25, 0.25]], "relaxed_in": "r²SCAN+D4", "starting_structure": "a measured one from the Crystallography Open Database"}, "notes_on_the_results": {"notes": ["Electronic permittivity ε∞, with the ions held: 4.52. Well below the gap and above the vibrations, the mean gives a refractive index of 2.126. In r²SCAN, whose gaps are usually too narrow, the least direct gap is only 1.00 eV, so the index and the figures that follow from it may be too large. In our tests r²SCAN's ε∞ was 7% above measurement in GaAs, but 29% in Cu₂O, whose band edge has d states.", "Born charges in e, as means over directions: Cu +1.01, Cl −1.01.", "Static permittivity, with the ions free and the cell held: 6.69. The ions' part comes from the vibration at 164 cm⁻¹, whose kinetic energy is 64% Cl and 36% Cu.", "Optical vibrations at Γ, without the longitudinal shift, in cm⁻¹: 164* (×3). Those marked * are infrared-active. With the field that a long polar wave brings, the highest frequency in any direction is 200 cm⁻¹."], "on_the_method": {"caveats": ["In r²SCAN, whose gaps are usually too narrow, the least direct gap is only 1.00 eV, so the index and the figures that follow from it may be too large."]}}, "run_times": {"this_calculation": ["Our DFT code, r²SCAN+D4 finite-difference Γ-point phonons with their ground state (2 atoms, 8×8×8 k-mesh): 6 s on 4 vCPUs (Intel Xeon).", "Our DFT code, r²SCAN DFPT permittivity and Born charges with their ground state (2 atoms, 8×8×8 k-mesh, 8×8×8 k-mesh for the field's response in a reduced basis): 20 s on 4 vCPUs (Intel Xeon).", "Together these used 1.7 vCPU-minutes."]}}